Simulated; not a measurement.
{"material": "amorphous SiO₂/largely crystalline HfO₂ with an oxide layer of 75% Mo and 25% Ba", "family": "dipole layers between amorphous silica and largely crystalline hafnia", "design": {"dopant": "Mo", "codopant": "Ba", "share": 25}, "added_cations_1e14_per_cm2": {"Ba": 1.81, "Mo": 5.44}, "method": "Learned potentials made this structure. NEP89 quenched the two films, and PET-MAD relaxed them, and then, with every mass set to 25 u, melted the middle of the stack at 5000 K, held it at 3200 K for 4.5 ps, cooled it to 1400 K in 9 ps and then to 100 K, and relaxed it. r²SCAN at 500 eV (PAW, Γ point, dipole correction) then relaxed it for up to 12 steps, towards 0.12 eV/Å. Atoms tagged 0 stayed where the potentials put them, and those tagged 2 moved as one body. The undoped stacks' and crystalline oxides' values were calculated beforehand in the DFT code, with the same PAW files. A threshold shift is the vacuum step of a blank, which is the same stack with a layer of HfO₂, less this stack's.", "check_against_measurements": "This method missed its check: for six elements, differences between mean shifts were 0.32 V off, where 0.25 was allowed and predicting no change gives 0.44. That supports a large change's direction, and not its size. The other quantities are unchecked. No measured shift was compared for Ba. No measured shift was compared for Mo.", "limits": "There is no silicon channel, gate metal or fixed charge, and the layer was put at the interface by hand. The potentials have no explicit long-range electrostatics. PET-MAD's energies favour large dipoles more than r²SCAN's do, so it probably exaggerates differences between layers. The slab's free faces can set its gap. The melt's height is fixed by an assumed volume for each oxide, which the added thickness mostly repeats.", "note": "This is one small glass. Its step scatters from glass to glass by 0.6 to 1.2 V, depending on the layer, so only the mean of many is a prediction. A state's shares are as the DFT code divides it among the atoms, and another division would give other shares.", "zero_of_the_shifts": "The blank only adds HfO₂ to HfO₂, which should shift nothing, yet its vacuum step lies 0.26 ± 0.05 V from that of the stack with no layer, for an unknown cause. So the zero of these shifts is unsure by about that much, and those from the blank were mostly more negative than the measured ones.", "threshold_shift_of_all_cells_V": {"mean": -0.727, "standard_error": 0.089, "cells": 125, "mean_from_the_stack_with_no_layer": -0.458}, "r2SCAN": {"vacuum_step_hafnia_less_silica_eV": -1.057, "slab_gap_eV": 3.18, "highest_filled_state_shares": {"O": 0.95, "Si": 0.0, "Hf": 0.05, "Mo": 0.0, "Ba": 0.0}, "lowest_empty_state_shares": {"O": 0.37, "Si": 0.0, "Hf": 0.06, "Mo": 0.58, "Ba": 0.0}, "threshold_shift_V": 0.309, "largest_force_left_eV_per_angstrom": 0.109, "dopants": {"Ba": {"effective_coordination_number": 5.83, "oxygen_bond_angstrom": 2.749, "share_of_its_oxygens_on_Si": 0.08, "share_of_its_oxygens_on_Hf": 0.17}, "Mo": {"effective_coordination_number": 4.04, "oxygen_bond_angstrom": 1.777, "share_of_its_oxygens_on_Si": 0.0, "share_of_its_oxygens_on_Hf": 0.5}}, "Si_O_Si_bridges": 48, "oxygens_on_one_Si": 0, "O_O_bonds": 0}, "structure_from_the_learned_potentials": {"cell_angstrom": [10.5, 10.5, 30.0], "elements": "O Si Si O Si Si O O O O O O O O Si Si O Si O O Si O Si O O O O O O O O O Si Si Si Si O Si O O O O O O O O O Si Si Si O O Si O Si Si Si O O Si O Si O O O O O O O O Si O O O O Hf O Hf Hf O O Hf O O Hf O O O O O O O O O Hf O O O O Hf Hf O Hf Hf Hf O O Hf O Hf O O Hf Hf Hf O Hf O Hf Hf O Hf O O O O O O O O O O O O Hf O O Hf O O Hf Hf O O O O O O O O Mo Mo Mo Mo Mo O O O O O O O Mo O Ba O O O O O O Ba", "tags": "0011110101001001111010101000011110000011100111111000010001011110000010012121122121112112222211121212122112222122222112121111111221211112222112121111111111111111111111111111", "positions_angstrom": [[3.792, 8.636, 7.397], [7.759, 6.128, 5.664], [9.823, 1.115, 9.145], [5.524, 9.43, 12.009], [0.068, 8.68, 8.677], [2.101, 9.466, 10.778], [2.529, 9.743, 5.468], [4.086, 5.275, 9.603], [0.84, 8.974, 7.271], [9.664, 7.342, 8.735], [9.82, 1.981, 7.799], [0.315, 0.647, 5.779], [1.128, 8.559, 9.88], [5.934, 2.507, 5.373], [5.158, 8.145, 8.138], [5.834, 0.467, 11.558], [8.113, 3.451, 11.589], [3.184, 1.165, 8.824], [4.569, 1.447, 11.868], [5.305, 6.587, 7.756], [0.837, 1.386, 11.667], [7.894, 6.068, 7.275], [4.824, 5.304, 11.048], [7.062, 10.428, 5.328], [6.506, 3.026, 9.436], [6.581, 5.103, 5.216], [7.075, 1.338, 7.526], [5.059, 8.904, 5.09], [7.426, 7.683, 5.255], [5.088, 8.283, 9.726], [3.12, 8.537, 11.566], [6.107, 0.476, 9.958], [7.445, 4.096, 10.223], [0.003, 4.905, 5.803], [1.467, 10.311, 6.552], [2.9, 5.617, 5.597], [6.392, 8.9, 7.395], [5.436, 4.038, 5.681], [4.159, 4.032, 11.813], [4.832, 6.723, 11.846], [8.579, 1.474, 10.096], [0.161, 3.307, 5.649], [8.515, 2.015, 5.477], [6.43, 5.178, 10.833], [1.266, 10.338, 11.865], [0.611, 1.543, 10.047], [3.182, 2.483, 9.806], [8.447, 1.849, 11.671], [6.096, 1.578, 8.772], [7.073, 1.446, 5.907], [10.377, 5.223, 7.402], [4.625, 1.343, 8.105], [3.629, 8.592, 5.761], [8.636, 4.86, 9.422], [6.535, 8.962, 5.756], [9.963, 1.967, 6.179], [4.356, 5.309, 8.02], [2.052, 2.354, 12.137], [9.2, 5.596, 5.082], [3.502, 2.593, 11.413], [3.03, 10.41, 9.833], [4.67, 8.24, 11.293], [9.688, 10.024, 8.901], [1.372, 5.433, 5.129], [4.016, 4.548, 5.01], [2.956, 5.472, 7.222], [5.168, 4.098, 7.296], [2.117, 0.875, 7.626], [9.896, 1.657, 12.388], [3.246, 7.139, 5.189], [9.157, 5.873, 8.254], [7.187, 1.041, 12.26], [4.339, 7.48, 24.99], [0.737, 3.594, 18.169], [0.842, 10.294, 24.945], [6.116, 10.083, 20.808], [4.164, 3.905, 21.381], [0.841, 3.675, 23.455], [4.342, 8.926, 23.468], [4.587, 1.037, 20.893], [6.093, 5.09, 22.974], [3.256, 5.532, 17.304], [7.804, 6.33, 20.784], [7.498, 2.573, 17.629], [4.34, 3.674, 23.458], [7.653, 0.091, 16.372], [7.528, 9.437, 13.956], [6.093, 10.339, 22.984], [0.84, 5.04, 24.93], [7.839, 10.294, 24.945], [7.843, 5.041, 24.93], [2.591, 5.088, 22.974], [7.937, 3.802, 21.384], [9.861, 1.486, 19.549], [0.857, 8.022, 19.487], [7.838, 2.236, 24.986], [8.182, 7.366, 15.524], [7.838, 7.481, 24.989], [10.06, 6.46, 18.87], [6.09, 6.336, 24.56], [9.388, 10.32, 20.737], [4.339, 2.234, 24.988], [0.841, 8.928, 23.471], [2.772, 10.447, 20.883], [0.891, 1.65, 18.181], [2.592, 2.56, 23.173], [9.591, 7.813, 23.179], [7.841, 8.927, 23.469], [9.59, 10.34, 22.989], [6.241, 5.2, 20.934], [6.09, 7.813, 23.178], [2.59, 10.341, 22.986], [9.59, 6.335, 24.56], [9.589, 1.093, 24.57], [2.59, 6.336, 24.56], [0.809, 6.689, 21.068], [9.614, 5.45, 20.863], [0.841, 2.236, 24.985], [4.273, 2.674, 19.745], [6.09, 1.089, 24.567], [2.47, 6.562, 19.14], [7.996, 2.717, 19.594], [0.866, 9.543, 21.243], [4.296, 9.038, 21.339], [0.88, 4.114, 21.246], [4.511, 7.045, 17.535], [4.635, 6.364, 20.61], [9.59, 2.561, 23.175], [4.345, 10.292, 24.942], [7.833, 9.133, 21.385], [4.342, 5.04, 24.931], [5.728, 9.163, 19.095], [4.814, 1.591, 18.043], [2.637, 9.161, 19.345], [2.494, 5.232, 20.78], [9.592, 5.088, 22.973], [6.089, 2.561, 23.174], [7.84, 3.675, 23.456], [2.591, 7.814, 23.178], [7.54, 0.965, 20.452], [4.233, 7.866, 19.357], [2.591, 1.091, 24.568], [9.178, 4.281, 19.25], [0.841, 7.48, 24.989], [9.03, 4.779, 16.516], [9.757, 9.167, 19.256], [4.853, 1.392, 15.216], [2.352, 1.52, 19.656], [1.21, 5.622, 16.823], [1.312, 0.023, 17.077], [10.253, 5.033, 17.693], [4.218, 2.329, 16.516], [1.267, 9.105, 15.974], [1.615, 5.976, 14.234], [8.894, 8.459, 14.34], [2.472, 2.264, 16.643], [6.096, 3.646, 19.588], [0.46, 4.658, 14.206], [9.132, 7.443, 12.939], [0.701, 7.481, 14.754], [2.881, 9.126, 15.34], [2.097, 6.162, 12.622], [8.265, 1.712, 16.243], [9.999, 1.78, 16.597], [5.659, 9.028, 15.904], [10.228, 9.702, 15.007], [4.638, 4.08, 16.577], [3.188, 4.21, 18.989], [7.887, 2.499, 14.733], [3.136, 5.775, 15.237], [1.15, 8.016, 17.351], [8.425, 5.014, 13.968]]}, "structure_after_r2SCAN": {"cell_angstrom": [10.5, 10.5, 30.0], "elements": "O Si Si O Si Si O O O O O O O O Si Si O Si O O Si O Si O O O O O O O O O Si Si Si Si O Si O O O O O O O O O Si Si Si O O Si O Si Si Si O O Si O Si O O O O O O O O Si O O O O Hf O Hf Hf O O Hf O O Hf O O O O O O O O O Hf O O O O Hf Hf O Hf Hf Hf O O Hf O Hf O O Hf Hf Hf O Hf O Hf Hf O Hf O O O O O O O O O O O O Hf O O Hf O O Hf Hf O O O O O O O O Mo Mo Mo Mo Mo O O O O O O O Mo O Ba O O O O O O Ba", "tags": "0011110101001001111010101000011110000011100111111000010001011110000010012121122121112112222211121212122112222122222112121111111221211112222112121111111111111111111111111111", "positions_angstrom": [[3.792, 8.636, 7.397], [7.759, 6.128, 5.664], [9.815, 1.11, 9.146], [5.518, 9.419, 12.007], [0.058, 8.684, 8.673], [2.093, 9.464, 10.78], [2.529, 9.743, 5.468], [4.069, 5.27, 9.597], [0.84, 8.974, 7.271], [9.654, 7.347, 8.723], [9.82, 1.981, 7.799], [0.315, 0.647, 5.779], [1.112, 8.568, 9.881], [5.934, 2.507, 5.373], [5.158, 8.145, 8.138], [5.83, 0.453, 11.554], [8.092, 3.441, 11.586], [3.184, 1.156, 8.826], [4.564, 1.428, 11.863], [5.305, 6.587, 7.756], [0.836, 1.381, 11.663], [7.894, 6.068, 7.275], [4.813, 5.296, 11.038], [7.062, 10.428, 5.328], [6.5, 3.024, 9.435], [6.581, 5.103, 5.216], [7.075, 1.338, 7.526], [5.059, 8.904, 5.09], [7.426, 7.683, 5.255], [5.088, 8.286, 9.722], [3.112, 8.521, 11.553], [6.107, 0.469, 9.954], [7.44, 4.097, 10.219], [0.003, 4.905, 5.803], [1.467, 10.311, 6.552], [2.9, 5.617, 5.597], [6.392, 8.9, 7.395], [5.436, 4.038, 5.681], [4.183, 4.009, 11.805], [4.825, 6.715, 11.833], [8.574, 1.473, 10.095], [0.161, 3.307, 5.649], [8.515, 2.015, 5.477], [6.416, 5.18, 10.804], [1.265, 10.334, 11.874], [0.613, 1.514, 10.041], [3.184, 2.475, 9.803], [8.439, 1.841, 11.671], [6.096, 1.576, 8.774], [7.073, 1.446, 5.907], [10.377, 5.223, 7.402], [4.625, 1.343, 8.105], [3.629, 8.592, 5.761], [8.633, 4.857, 9.42], [6.535, 8.962, 5.756], [9.963, 1.967, 6.179], [4.356, 5.309, 8.02], [2.052, 2.35, 12.127], [9.2, 5.596, 5.082], [3.504, 2.58, 11.408], [3.029, 10.4, 9.833], [4.664, 8.233, 11.286], [9.671, 10.026, 8.876], [1.372, 5.433, 5.129], [4.016, 4.548, 5.01], [2.956, 5.472, 7.222], [5.168, 4.098, 7.296], [2.117, 0.875, 7.626], [9.893, 1.659, 12.376], [3.246, 7.139, 5.189], [9.157, 5.873, 8.254], [7.184, 1.023, 12.256], [4.395, 7.381, 25.036], [0.805, 3.477, 18.224], [0.897, 10.196, 24.991], [6.171, 9.967, 20.845], [4.214, 3.785, 21.428], [0.897, 3.576, 23.501], [4.397, 8.827, 23.514], [4.638, 0.915, 20.934], [6.149, 4.991, 23.02], [3.306, 5.417, 17.352], [7.861, 6.201, 20.83], [7.536, 2.421, 17.667], [4.396, 3.575, 23.504], [7.722, -0.025, 16.348], [7.622, 9.31, 13.908], [6.149, 10.241, 23.03], [0.896, 4.941, 24.976], [7.894, 10.195, 24.991], [7.899, 4.942, 24.976], [2.647, 4.99, 23.02], [7.993, 3.675, 21.422], [9.913, 1.383, 19.614], [0.914, 7.905, 19.52], [7.894, 2.137, 25.032], [8.256, 7.253, 15.512], [7.894, 7.382, 25.035], [10.121, 6.335, 18.907], [6.146, 6.237, 24.606], [9.442, 10.201, 20.771], [4.394, 2.135, 25.034], [0.897, 8.829, 23.517], [2.827, 10.325, 20.928], [0.938, 1.536, 18.252], [2.647, 2.461, 23.219], [9.647, 7.714, 23.225], [7.896, 8.828, 23.515], [9.645, 10.241, 23.035], [6.297, 5.075, 20.978], [6.146, 7.714, 23.223], [2.646, 10.242, 23.032], [9.646, 6.236, 24.606], [9.645, 0.994, 24.615], [2.646, 6.237, 24.606], [0.855, 6.574, 21.109], [9.664, 5.324, 20.903], [0.896, 2.138, 25.031], [4.321, 2.553, 19.799], [6.146, 0.99, 24.613], [2.527, 6.448, 19.188], [8.04, 2.597, 19.632], [0.917, 9.419, 21.286], [4.35, 8.916, 21.381], [0.936, 3.989, 21.288], [4.557, 6.927, 17.579], [4.705, 6.242, 20.643], [9.645, 2.462, 23.221], [4.4, 10.193, 24.988], [7.888, 9.032, 21.427], [4.397, 4.941, 24.977], [5.778, 9.046, 19.131], [4.84, 1.462, 18.087], [2.693, 9.047, 19.388], [2.54, 5.112, 20.824], [9.647, 4.99, 23.019], [6.144, 2.462, 23.22], [7.895, 3.576, 23.502], [2.647, 7.716, 23.224], [7.583, 0.84, 20.458], [4.292, 7.749, 19.4], [2.646, 0.992, 24.614], [9.231, 4.152, 19.276], [0.896, 7.382, 25.035], [9.1, 4.631, 16.56], [9.823, 9.066, 19.281], [4.897, 1.265, 15.268], [2.398, 1.4, 19.715], [1.262, 5.489, 16.844], [1.355, -0.09, 17.126], [10.318, 4.908, 17.736], [4.248, 2.204, 16.564], [1.33, 9.0, 16.026], [1.708, 5.86, 14.274], [8.978, 8.336, 14.329], [2.501, 2.146, 16.682], [6.143, 3.513, 19.64], [0.554, 4.541, 14.25], [9.233, 7.287, 12.959], [0.807, 7.359, 14.778], [2.945, 9.011, 15.401], [2.188, 6.045, 12.658], [8.326, 1.6, 16.271], [10.052, 1.659, 16.652], [5.734, 8.91, 15.955], [10.295, 9.57, 15.026], [4.675, 3.955, 16.649], [3.236, 4.091, 19.042], [7.976, 2.399, 14.758], [3.229, 5.665, 15.279], [1.212, 7.882, 17.382], [8.523, 4.897, 14.025]]}, "run_times": ["melt and quench of 2 cells with the learned potential PET-MAD, 64 runs (172 atoms): 2,215 to 5,011 s each on 4 vCPUs (AMD EPYC, Intel Xeon).", "r²SCAN relaxation, 128 runs (172 atoms): 112 to 2,247 s each on 16 vCPUs (AMD EPYC, Intel Xeon).", "HSE06 single point, 4 runs (172 atoms): 556 to 752 s each on 16 vCPUs (AMD EPYC, Intel Xeon)."]}